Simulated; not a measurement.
{"what": "the O 1s and Zr 3d XPS lines at a defect", "defect": "interstitial H", "place": "5.8 Å into the amorphous ZrO₂ from interface 2, amorphous ZrO₂ over amorphous Al₂O₃", "stack": "amorphous ZrO₂ on amorphous Al₂O₃", "series": ["XPS lines: interstitial H in a stack of amorphous ZrO₂ on amorphous Al₂O₃, by its depth at interface 1, amorphous ZrO₂ under amorphous Al₂O₃"], "model": "The clean cell has 250 atoms and is 11.0 × 11.0 Å in the plane. It repeats 12 Å of amorphous ZrO₂ and 11 Å of amorphous Al₂O₃, with no vacuum. The periodic stack has 12 Å of amorphous ZrO₂ and 11 Å of amorphous Al₂O₃, with two abrupt interfaces and no hydrogen. Both glasses were melted and quenched together, with walls to keep their cations from mixing, on the learned potential NEP89, and then annealed on the learned potential PET-MAD, while a restraint kept the layers from polarising along the normal. This one was chosen from 8 that r²SCAN relaxed, by their energies, gaps, built-in fields and odd coordinations. It was made with Hf, of which Zr then replaced all. r²SCAN aged it by keeping whichever of 294 local disturbances lowered it, and relaxed its atoms and its period at a fixed area. The glass rearranged a little on that replacement, with atoms moving by up to 1.3 Å. It is one model of many possible local structures.", "method": "XPS binding energies by ΔSCF in VASP 6.6.1, with plane waves to 420 eV and PAW potentials, in the screened hybrid HSE06, the meta-GGA r²SCAN and the GGA PBEsol, each self-consistent. A binding energy is the total energy with one core electron taken from one atom, less the ground state's, with the atoms held. The valence electrons relax about the hole. The hole is spherical and has no spin, and the other core electrons are frozen, so there are no multiplets, spin–orbit splittings, satellites or widths. The structures were relaxed beforehand in our DFT code's HSE06. The runs have the one k-point (¼, ¼, ¼). The electron leaves the cell, and the hole's periodic images are removed by this study's own solution of Komsa and Pasquarello's model, with the layers' calculated optical permittivities. That leaves a lone hole at its nearest interface, with the thick layer on each side going on for ever, and with any layer of under 8.5 Å between them as it is. No layer has free carriers. The defect has the lowest form that a search found near its site, from starts that were built by rule or proposed by learned potentials. It's named as it was built, and its bonds show what it became. Only a few of the added and near atoms have a hole. Most near ones were picked for a bond to an added atom or for the largest change of their potential in our DFT code, so they aren't typical. Each charge has the spin that a search for lower electronic states found in our DFT code, and keeps it with the hole. Of the charges that stayed at the defect, those given are up to three that HSE06 has lowest as the Fermi level crosses the gap of amorphous ZrO₂, with the one at its top, and the neutral one of a bare O vacancy. None under −4 was tried, and those over +4 only for some impurities and added protons. The defect's own images are removed by that model too, with static permittivities, and its cell is lined up with the clean stack at the far atoms. The PAW files are Al_GW, H, O and Zr_sv. VASP's warning from BRMIX comes once, as a charged cell's run starts from neutral atoms' densities, and is harmless there. Where mixing didn't settle, a run went on by direct minimisation, and any error from FEXCP is that first try's.", "known_errors": "Against measurements, this study's HSE06 values (r²SCAN's at metals) were off on average by 0.32 eV (28.4%) in 55 shifts of atoms at interfaces or defects (with the right sign in 50 of the 51 of 0.3 eV or more), 0.33 eV (12.1%) in 16 shifts between layers (with the right sign in 16 of the 16 of 0.3 eV or more) and 0.42 eV (42% of a typical shift of 1 eV) in 38 lines counted from another element's or from a metal's Fermi level. Our marks are 25% with nine right signs in ten for each of the first two groups, and 0.5 eV for the third. By those, the first misses. Without GeO₂'s values, whose miss led us to change Ge's PAW file, the first group was 0.29 eV (26.6%) off, and the first misses. 49 more measured values have no calculated one. A measured peak's assignment to a bonding is itself often inferred, and some were measured on another shell, as Ga's and Ge's 3d. Of the shifts in the first two groups, O's 12 were 0.50 eV (32.1%) off. As a test of the frozen core, HSE06's shifts between gas molecules were set against all-electron ΔSCF in PySCF: O 1s was, on average over 15 shifts, 0.02 eV (1%) off; Zr 3d was, in one shift, 0.09 eV (4%) too large. In r²SCAN, a cell of twice the area moved six shifts in three clean stacks by up to 0.04 eV (4% of a shift of 1 eV), and a 4 × 4 mesh of k-points by up to 0.01. A shift between two layers includes this model's interface dipole. Its error can only be judged from the band offsets, which have the functional's own error too. Over this study's defects the size checks average 0.02, 0.03 and 0.07 eV at charges 0, ±1 and ±2 (about 9, 3 and 6% of the initial-state changes), though far-reaching forms have none. At ±3 and ±4, where few have one, the correction for the defect's images averages 0.4 eV (25%). No higher charge has one, so those are the least sure. ", "notes": ["With the defect in charge +1, 5 bonds beyond the defect's own atoms have formed or broken, so the changes include a rearrangement of the stack.", "With the defect in charge −1, 4 bonds beyond the defect's own atoms have formed or broken, so the changes include a rearrangement of the stack."], "conventions": "A shift is positive where the binding energy is higher, and counts from a layer's mean line in the clean stack: O 1s and Zr 3d from that of the amorphous ZrO₂. A mean line is that of the layer's regular inner atoms, with their mean initial state and the mean screening of up to three of them. A shift's initial-state part is that of the core's Kohn–Sham level in the ground state, and its final-state part is the rest, which comes from how the hole is screened. Each binding energy is calculated as a difference from the same line in a gas, and put on an absolute scale by the measured O 1s at 539.9 eV in H₂O (as given in Huang, J. Chem. Theory Comput., 20, 7990, 2024). A shift uses no measured value. The valence edge of amorphous ZrO₂ is its bulk's, at the layer's middle in the clean stack, in each functional's own bands, and a crystal's includes spin–orbit coupling. Its distance from this cell's last filled level is our DFT code's, with r²SCAN's for PBEsol. A measurement from the Fermi level is higher by that level's height over the edge. An IAO charge is an atom's charge in our DFT code's intrinsic atomic orbitals, in HSE06, without the hole. Atoms keep their numbers in the clean stack. A depth counts from the plane that divides two layers, which an interface's own atoms can lie on either side of. Interface 1 is amorphous ZrO₂ under amorphous Al₂O₃. Interface 2 is amorphous ZrO₂ over amorphous Al₂O₃. Added atoms follow the last. A change is an atom's binding energy with the defect, less its own in the clean stack. Places in Å count from the defect's centre, with z across the layers.", "mean_lines_of_the_clean_stack": [{"line": "Zr 3d", "layer": "amorphous ZrO₂", "inner_atoms": 21, "of_which_a_hole_counts_in_the_mean": 3, "shift_eV": "the zero", "Zr 3d binding energy from the valence edge of amorphous ZrO₂, less that of gaseous ZrF₄ from the vacuum, eV": {"HSE06": -11.94, "r²SCAN": -11.14, "PBEsol": -10.84}, "standard_deviation_of_their_initial_state_shifts_in_PBEsol_eV": 0.17, "slope_of_the_layer's_initial_state_shifts_along_z_in_PBEsol_eV_per_nm": -0.05, "part of the line that is screening by the other layers, in the continuum model, eV": 0.04}, {"line": "O 1s", "layer": "amorphous ZrO₂", "inner_atoms": 39, "of_which_a_hole_counts_in_the_mean": 3, "shift_eV": "the zero", "O 1s binding energy from the valence edge of amorphous ZrO₂, eV": {"HSE06": 527.23, "r²SCAN": 527.95, "PBEsol": 528.38}, "standard_deviation_of_their_initial_state_shifts_in_PBEsol_eV": 0.19, "slope_of_the_layer's_initial_state_shifts_along_z_in_PBEsol_eV_per_nm": -0.05, "part of the line that is screening by the other layers, in the continuum model, eV": 0.04}, {"line": "O 1s", "layer": "amorphous Al₂O₃", "inner_atoms": 39, "of_which_a_hole_counts_in_the_mean": 3, "shift_eV": {"HSE06": 0.86, "r²SCAN": 0.94, "PBEsol": 0.85}, "O 1s binding energy from the valence edge of amorphous ZrO₂, eV": {"HSE06": 528.09, "r²SCAN": 528.88, "PBEsol": 529.23}, "standard_deviation_of_their_initial_state_shifts_in_PBEsol_eV": 0.44, "slope_of_the_layer's_initial_state_shifts_along_z_in_PBEsol_eV_per_nm": -0.32, "part of the line that is screening by the other layers, in the continuum model, eV": -0.08}], "the_same_atoms_in_the_clean_stack": [{"atom": "O90", "place": "5.6 Å into the amorphous ZrO₂ from interface 1", "bonds_angstrom": {"Zr40": 2.026, "Zr6": 2.083, "Zr28": 2.551}, "bond_angles_degrees": [96, 104, 156], "iao_charge": -0.81, "O 1s shift, eV": {"HSE06": -0.36, "r²SCAN": -0.32, "PBEsol": -0.32}, "parts_of_PBEsol's_shift_eV": {"initial_state": -0.18, "final_state": -0.14}}, {"atom": "Zr5", "place": "4.9 Å into the amorphous ZrO₂ from interface 2", "bonds_angstrom": {"O56": 2.056, "O52": 2.11, "O92": 2.123, "O194": 2.135, "O249": 2.184, "O75": 2.223, "O207": 2.263}, "iao_charge": 1.55, "Zr 3d shift, eV": {"HSE06": -0.18, "r²SCAN": -0.16, "PBEsol": -0.17}, "parts_of_PBEsol's_shift_eV": {"initial_state": -0.17, "final_state": 0.0}}, {"atom": "O77", "place": "4.9 Å into the amorphous ZrO₂ from interface 1", "bonds_angstrom": {"Zr4": 2.049, "Zr8": 2.082, "Zr6": 2.13}, "bond_angles_degrees": [97, 105, 121], "iao_charge": -0.77, "O 1s shift, eV": {"HSE06": 0.08, "r²SCAN": 0.08, "PBEsol": 0.08}, "parts_of_PBEsol's_shift_eV": {"initial_state": 0.04, "final_state": 0.04}}], "with_the_defect": [{"charge": "+1", "net_spin_moment_mu_B": 0, "Fermi levels at which our DFT code's HSE06 has it lowest of the charges that stayed at the defect, in eV over the valence edge of amorphous ZrO₂ where that layer comes nearest, in a gap of 5.06 eV": [0.0, 4.0], "place": "5.1 Å into the amorphous ZrO₂ from interface 1", "new_bonds_angstrom": {"Zr9–O237": 2.29, "O90–H251": 0.98}, "broken_bonds_angstrom": {"Zr7–O114": 2.94, "Zr28–O90": 3.21, "Zr36–O237": 3.23, "O86–Al161": 2.75}, "atoms_with_a_hole": [{"atom": "O90", "which": "bonded to the added H", "place": "5.4 Å into the amorphous ZrO₂ from interface 1", "bonds_angstrom": {"H251": 0.977, "Zr40": 2.206, "Zr6": 2.312}, "bond_angles_degrees": [91, 102, 156], "iao_charge": -0.82, "O 1s shift, eV": {"HSE06": 1.37, "r²SCAN": 1.37, "PBEsol": 1.21}, "parts_of_PBEsol's_shift_eV": {"initial_state": 0.57, "final_state": 0.64}, "change_eV": {"HSE06": 1.73, "r²SCAN": 1.69, "PBEsol": 1.53}, "parts_of_PBEsol's_change_eV": {"initial_state": 0.75, "final_state": 0.78}}, {"atom": "Zr5", "which": "3.3 Å from the defect's centre", "place": "4.9 Å into the amorphous ZrO₂ from interface 2", "bonds_angstrom": {"O52": 2.056, "O56": 2.077, "O194": 2.104, "O92": 2.141, "O249": 2.234, "O75": 2.257, "O207": 2.276}, "iao_charge": 1.56, "Zr 3d shift, eV": {"HSE06": -0.12, "r²SCAN": -0.1, "PBEsol": -0.11}, "parts_of_PBEsol's_shift_eV": {"initial_state": -0.1, "final_state": -0.01}, "change_eV": {"HSE06": 0.06, "r²SCAN": 0.06, "PBEsol": 0.06}, "parts_of_PBEsol's_change_eV": {"initial_state": 0.07, "final_state": -0.01}}, {"atom": "O77", "which": "3.5 Å from the defect's centre", "place": "4.9 Å into the amorphous ZrO₂ from interface 1", "bonds_angstrom": {"Zr8": 2.056, "Zr4": 2.095, "Zr6": 2.108}, "bond_angles_degrees": [100, 106, 116], "iao_charge": -0.78, "O 1s shift, eV": {"HSE06": 0.13, "r²SCAN": 0.13, "PBEsol": 0.11}, "parts_of_PBEsol's_shift_eV": {"initial_state": 0.07, "final_state": 0.04}, "change_eV": {"HSE06": 0.05, "r²SCAN": 0.04, "PBEsol": 0.03}, "parts_of_PBEsol's_change_eV": {"initial_state": 0.03, "final_state": 0.0}}], "near_atoms_angstrom": {"H251": [0.0, 0.0, 0.0], "O90": [-0.73, -0.57, -0.31], "O56": [1.18, 1.52, -0.4], "O213": [1.29, -1.52, 0.99], "Zr6": [0.78, -2.17, -1.02], "Zr40": [-2.43, 0.21, 0.87], "O104": [-1.52, 2.02, 0.92], "O194": [2.32, -0.74, -1.3], "O226": [-1.07, -0.73, 2.47], "Zr26": [-0.47, 2.71, -0.9], "O111": [-1.76, 1.72, -2.02], "Zr8": [-0.08, -2.55, 2.03], "Zr5": [2.27, 1.18, -2.14], "O77": [-0.32, -3.48, 0.21], "O89": [-3.33, -0.86, -0.85], "Zr14": [3.31, -1.37, 0.57], "O48": [0.56, 1.76, 3.13]}, "PBEsol's initial-state changes of the near atoms' lines, with no hole, eV": {"O90 1s": 0.75, "O56 1s": 0.1, "O213 1s": 0.08, "Zr6 3d": 0.2, "Zr40 3d": 0.2, "O104 1s": 0.15, "O194 1s": 0.05, "O226 1s": 0.07, "Zr26 3d": 0.1, "O111 1s": 0.09, "Zr8 3d": 0.04, "Zr5 3d": 0.07, "O77 1s": 0.03, "O89 1s": 0.22, "Zr14 3d": 0.08, "O48 1s": 0.11}}, {"charge": "−1", "net_spin_moment_mu_B": 0, "Fermi levels at which our DFT code's HSE06 has it lowest of the charges that stayed at the defect, in eV over the valence edge of amorphous ZrO₂ where that layer comes nearest, in a gap of 5.06 eV": [4.01, 5.06], "place": "5.2 Å into the amorphous ZrO₂ from interface 2", "new_bonds_angstrom": {"Zr5–H251": 2.01, "Zr6–H251": 2.01, "Zr19–O234": 2.69, "O109–Al170": 2.05}, "broken_bonds_angstrom": {"Zr6–O234": 2.85, "Zr7–O109": 3.11}, "atoms_with_a_hole": [{"atom": "O90", "which": "2.4 Å from the defect's centre", "place": "5.4 Å into the amorphous ZrO₂ from interface 1", "bonds_angstrom": {"Zr40": 1.999, "Zr6": 2.076, "Zr28": 2.583}, "bond_angles_degrees": [93, 106, 160], "iao_charge": -0.8, "O 1s shift, eV": {"HSE06": -0.54, "r²SCAN": -0.51, "PBEsol": -0.47}, "parts_of_PBEsol's_shift_eV": {"initial_state": -0.32, "final_state": -0.15}, "change_eV": {"HSE06": -0.18, "r²SCAN": -0.18, "PBEsol": -0.15}, "parts_of_PBEsol's_change_eV": {"initial_state": -0.14, "final_state": -0.01}}, {"atom": "Zr5", "which": "bonded to the added H", "place": "4.9 Å into the amorphous ZrO₂ from interface 2", "bonds_angstrom": {"H251": 2.007, "O56": 2.078, "O92": 2.106, "O194": 2.113, "O249": 2.183, "O75": 2.274, "O52": 2.282, "O207": 2.479}, "iao_charge": 1.45, "Zr 3d shift, eV": {"HSE06": -0.51, "r²SCAN": -0.45, "PBEsol": -0.45}, "parts_of_PBEsol's_shift_eV": {"initial_state": -0.32, "final_state": -0.13}, "change_eV": {"HSE06": -0.34, "r²SCAN": -0.29, "PBEsol": -0.29}, "parts_of_PBEsol's_change_eV": {"initial_state": -0.15, "final_state": -0.14}}, {"atom": "O77", "which": "4.1 Å from the defect's centre", "place": "5.0 Å into the amorphous ZrO₂ from interface 1", "bonds_angstrom": {"Zr4": 2.025, "Zr8": 2.073, "Zr6": 2.283}, "bond_angles_degrees": [93, 105, 128], "iao_charge": -0.79, "O 1s shift, eV": {"HSE06": -0.25, "r²SCAN": -0.23, "PBEsol": -0.22}, "parts_of_PBEsol's_shift_eV": {"initial_state": -0.2, "final_state": -0.02}, "change_eV": {"HSE06": -0.33, "r²SCAN": -0.32, "PBEsol": -0.3}, "parts_of_PBEsol's_change_eV": {"initial_state": -0.23, "final_state": -0.07}}], "near_atoms_angstrom": {"H251": [0.0, 0.0, 0.0], "Zr5": [1.74, 0.95, -0.31], "Zr6": [0.18, -1.88, 0.68], "O92": [1.17, -0.19, -1.99], "O194": [2.06, -1.0, 0.43], "O56": [0.97, 1.45, 1.55], "O90": [-1.58, -1.09, 1.43], "O79": [-1.68, -0.71, -1.87], "O111": [-2.23, 1.52, -0.04], "O249": [0.37, 2.6, -0.71], "Zr26": [-0.84, 2.49, 0.99], "O57": [-1.17, -2.89, -0.58], "O213": [0.86, -1.59, 2.64], "O43": [1.36, -2.99, -1.01], "Zr37": [-2.64, 1.07, -1.95], "Zr11": [-0.24, -1.1, -3.35], "Zr28": [-2.95, -1.88, -0.61], "O77": [-0.68, -3.63, 1.87]}, "PBEsol's initial-state changes of the near atoms' lines, with no hole, eV": {"Zr5 3d": -0.15, "Zr6 3d": -0.29, "O92 1s": -0.06, "O194 1s": 0.06, "O56 1s": -0.22, "O90 1s": -0.14, "O79 1s": -0.06, "O111 1s": -0.12, "O249 1s": 0.01, "Zr26 3d": -0.04, "O57 1s": -0.11, "O213 1s": 0.04, "O43 1s": -0.09, "Zr37 3d": -0.03, "Zr11 3d": -0.02, "Zr28 3d": -0.04}}], "agreement_of_the_functionals_on_the_changes": {"margin": 0.1, "all methods": {"on_each_atom's_sign": {"agree": 4, "disagree": 0, "too_close_to_tell": 2}, "on_each_pair's_order": {"agree": 13, "disagree": 0, "too_close_to_tell": 2}}, "r²SCAN against HSE06": {"on_each_atom's_sign": {"agree": 4, "disagree": 0, "too_close_to_tell": 2}, "on_each_pair's_order": {"agree": 13, "disagree": 0, "too_close_to_tell": 2}, "mean_difference": 0.00167, "mean_absolute_difference_as_percent_of_the_mean_size": 4.1, "mean_absolute_difference_in_changes_between_atoms_as_percent_of_their_mean_size": 4.3}, "PBEsol against HSE06": {"on_each_atom's_sign": {"agree": 4, "disagree": 0, "too_close_to_tell": 2}, "on_each_pair's_order": {"agree": 13, "disagree": 0, "too_close_to_tell": 2}, "mean_difference": -0.0183, "mean_absolute_difference_as_percent_of_the_mean_size": 12.3, "mean_absolute_difference_in_changes_between_atoms_as_percent_of_their_mean_size": 12.2}}, "median minutes for one hole on 32 CPUs, with each functional starting from the last one's orbitals": {"PBEsol": 2.6, "r²SCAN": 3.6, "HSE06": 24.6}, "run_times": ["single points of the ground state in VASP, in PBEsol, then r²SCAN, then HSE06, 3 runs (250 to 251 atoms): 2,434 to 3,686 s each on 32 vCPUs (AMD EPYC).", "single points with a core hole in VASP, in PBEsol, then r²SCAN, then HSE06, 18 runs (250 to 251 atoms): 1,366 to 2,797 s each on 32 vCPUs (AMD EPYC, Intel Xeon)."]}